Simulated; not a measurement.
{"formula": "Y2FeCuC", "space_group": "P4/mmm", "property": "orbital make-up of the electronic states", "method": {"name": "r²SCAN, with Löwdin's projections of the states", "program": "our DFT code", "known_error": "In our tests on 61 crystals, our DFT code and VASP agreed within 0.05 eV on a centre and 1 point on a share nine times in ten, but another choice of orbitals often changes a share by 10 to 60% of itself, and typically moves a centre by 0.1 eV, or by 0.3 for an early metal's d and 0.7 for a metal's p."}, "notes": ["Our DFT code projects the states on free atoms' orbitals, made orthogonal by Löwdin's method, and our own script averages over energy, so counts and shares are approximate.", "A shell's centre is the mean energy of the middle 80% of its filled states, over all its element's atoms, and its marks are the means around their 10% and 90% points. Its count includes its share of the bonds, so a formally empty shell has one too.", "Energies are from the Fermi level, and states are counted down to −12 eV, or −17 for Y 4d and C 2p. A shell may have gaps between its marks, so its centre is a mean and needn't be a level. Weight in a distant band can pull a mark far out, and the centre too.", "Densities of states are of both spins, and are converged to about 5%, except beside narrow peaks and in dips. Those at the Fermi level are averaged over about 0.1 eV, so beside a steep edge they take in its tail.", "The rest of the states lies in shells that aren't named, such as most elements' outer s, or in no orbital, as between the atoms. Most metals' empty p shells aren't projected on, so their neighbours' counts and shares take in part of that weight.", "The d shell of Y is wide enough to take in part of the neighbours' states, so its weight in the filled states and at the Fermi level can be too high.", "The remaining notes are on the crystal's structure and ground state.", "r²SCAN puts the magnetic metals Cr, Fe and Co too low in energy beside many of their compounds, so one that has been made can seem unstable, most of all where that element is among its competing phases.", "r²SCAN can give a metal moments that are too large, or that the real one lacks, and can choose the wrong order."], "structure": {"cell": {"a": 4.939, "c": 3.695}, "sites": [["Y", "2e", 0, 0.5, 0.5], ["Fe", "1a", 0, 0, 0], ["Cu", "1c", 0.5, 0.5, 0], ["C", "1b", 0, 0, 0.5]], "relaxed_in": "r²SCAN", "starting_structure": "a calculated one from the Alexandria database"}, "values": {"filled_shells": {"Y 4d": {"electrons_per_atom": 2.1, "centre_eV": -2.14, "lower_mark_eV": -5.9, "upper_mark_eV": -0.4}, "Fe 3d": {"electrons_per_atom": 6.7, "centre_eV": -2.31, "lower_mark_eV": -4.4, "upper_mark_eV": -0.7}, "Cu 3d": {"electrons_per_atom": 9.7, "centre_eV": -2.87, "lower_mark_eV": -3.2, "upper_mark_eV": -2.4}, "C 2p": {"electrons_per_atom": 3.5, "centre_eV": -3.12, "lower_mark_eV": -5.0, "upper_mark_eV": -1.3}}, "states_at_the_fermi_level_per_eV_per_atom": 0.4, "mean_states_per_eV_per_atom_in_ranges_from_the_fermi_level": {"−1.5 to 0 eV": 0.64, "−0.3 to 0 eV": 0.35, "0 to 0.3 eV": 0.62, "0 to 1.5 eV": 0.51}, "shares_at_the_fermi_level_percent": {"Y 4d": 50, "Fe 3d": 19, "Cu 3d": 4, "C 2p": 3, "the rest": 24}, "states_at_the_fermi_level_per_eV_per_atom_of_its_element": {"Y 4d": 0.5, "Fe 3d": 0.39, "Cu 3d": 0.075, "C 2p": 0.061}}, "ground_state": {"method": "r²SCAN", "program": "our DFT code", "energy_above_hull_meV_per_atom": 26, "magnetic_order": "antiferromagnetic"}, "notes_on_the_results": {"notes": ["Within 1.5 eV of the Fermi level the density of states, per eV and atom and averaged over about 0.1 eV, is highest (1.24) at −0.75 eV. It stays above half of that from −0.93 to −0.43 eV. Within 1.5 eV of the Fermi level it is lowest (0.30) at +1.45 eV."]}, "run_times": {"this_property": ["Our DFT code, r²SCAN single point with density of states (10 atoms, 245 k-points, 1,521-point k-mesh for the density of states, spin-polarised): 21 s on 16 vCPUs (AMD EPYC)."]}}